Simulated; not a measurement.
{"formula": "Na2PdO2", "space_group": "Immm", "property": "doping limits", "method": {"name": "r²SCAN supercells of the charged native defects, at one k-point, corrected for their size, and set against HSE06's band edges", "program": "VASP 6.6.1, with our DFT code for the band edges and the permittivity, and pydefect 0.10.1 for the correction", "known_error": "Where two crystals' limits differed by 0.75 eV or more, the one with the lower value had reached the higher measured carrier density in 26 of 26 p-type pairs, mostly against three oxides, and 36 of 47 n-type ones, and in wide gaps the limits can be too hopeful by 0.7 eV or more."}, "notes": ["The limits are from vacancies of Na, Pd and O; interstitial Na, Pd and O; the antisites O on Na, O on Pd, Na on O, Pd on O, Pd on Na and Na on Pd. Net charges are in brackets, with any spin. With its electrons paired, each is taken at its usual charges, or, if it has none, at growing charges of both signs, up to one that is too great for it, and beyond 4 only as far as its ions' full charges lead. Unpaired electrons are tried where one of those states has a level for them. A listed state needn't be the defect's stable one anywhere in the gap, and at a high charge may include carriers that the host traps beside it. The supercell has 60 atoms, and its images lie 9.5 Å apart. There, at one mean-value k-point, away from Γ, VASP relaxed 53 defect structures with PBEsol, and then, with r²SCAN, each defect's best at each charge that it held. A relaxation stops, often at its first step in the second functional, once it is predicted to gain under 4 meV more in the first or 8 meV in the second, and that gain is counted. One that runs out of steps may have up to 50 meV left. The size correction (after Kumagai and Oba) uses a static permittivity of 5.4 to 10.6 by axis.", "A limit is the Fermi level at which the first of these native defects costs nothing, and says nothing of whether a dopant dissolves or is shallow.", "The remaining notes are on the crystal's structure and ground state.", "In our tests on compounds of Rh, Ir, Pd, Pt or Au with oxygen or a halogen, the gap in r²SCAN was typically 30 to 50% narrower than HSE06's, which may itself be too wide."], "structure": {"cell": {"a": 3.071, "b": 4.549, "c": 9.63}, "sites": [["Na", "4i", 0, 0, 0.3201], ["Pd", "2a", 0, 0, 0], ["O", "4j", 0.5, 0, 0.14]], "relaxed_in": "r²SCAN", "starting_structure": "a calculated one, made by putting other elements into a structure from the Materials Project or the Crystallography Open Database and relaxing it with the learned potential PET-OMat"}, "values": {"host_band_gap_eV": 3.11, "p_type_limit_above_valence_band_eV": -1.11, "n_type_limit_below_conduction_band_eV": 0.76, "growth_for_these_limits": "the best for each doping"}, "ground_state": {"method": "r²SCAN", "program": "our DFT code", "energy_above_hull_meV_per_atom": 0, "magnetic_order": "none"}, "notes_on_the_results": {"notes": ["Aligned by the mean electrostatic potential, HSE06's valence-band top lies 0.90 eV below r²SCAN's, and its conduction-band bottom 0.65 eV above r²SCAN's, whose gap is 1.56 eV with the supercell's settings. In compounds of Pd, HSE06's gap may err either way, and the limits with it, which we haven't checked. The chemical potentials are bounded by the crystal's competing phases, calculated in our DFT code with r²SCAN at 0 K, and by O₂ at 1000 K and 1 bar, with free energies from CODATA and the NIST-JANAF tables. Any lower form of its own formula is ignored.", "p-type limit: −1.11 eV, counted from the valence-band top into the gap, and so inside the band. Only with the Fermi level there would interstitial Na (+) and Pd on Na (+) cost nothing. This is in the growth that favours p-type doping most, with chemical potentials, counted from the elements at 0 K, of −1.43 eV for Na, −0.64 eV for Pd and −1.33 eV for O, in equilibrium with solid Na₂PdO₃ (structure by analogy). The limit depends on how stable solid Na₂PdO₃ really is, for which only a predicted structure was used.", "In that growth, with the Fermi level at the valence-band top, the formation energies, in the order in which the donors would pin it, are 1.11 eV for interstitial Na (+), 1.11 eV for Pd on Na (+), 3.76 eV for interstitial Pd (2+), 2.80 eV for Na on O (+) and 3.48 eV for interstitial Pd (+, spin 1/2). Where a defect costs more at a greater charge, by these energies it never takes that charge with the Fermi level in the gap. Interstitial Na (+) has 4 O at 2.13 to 2.59 Å and 2 Na at 2.36 Å, and 2 Na atoms have moved 0.8 to 0.9 Å away from it.", "n-type limit: 0.76 eV, counted from the conduction-band bottom into the gap. With the Fermi level there, the Na vacancy (−) and Na on Pd (−) cost nothing. This is in the growth that favours n-type doping most, with chemical potentials, counted from the elements at 0 K, of −1.35 eV for Na, 0.00 eV for Pd and −1.74 eV for O, in equilibrium with elemental Pd.", "In that growth, with the Fermi level at the conduction-band bottom, the formation energies, in the order in which the acceptors would pin it, are −0.76 eV for the Na vacancy (−), −0.76 eV for Na on Pd (−), −0.58 eV for O on Na (2−, spin 1/2), −0.19 eV for interstitial O (−, spin 1/2), −0.18 eV for the Pd vacancy (2−), −0.11 eV for O on Na (3−), −0.07 eV for interstitial O (2−), 0.80 eV for O on Pd (3−, spin 1/2), 0.81 eV for the Pd vacancy (−, spin 1/2), 2.64 eV for O on Pd (2−), 2.01 eV for O on Na (−), 3.17 eV for O on Pd (−, spin 1/2) and 3.72 eV for Na on O (−). Where a defect costs more at a greater charge, by these energies it never takes that charge with the Fermi level in the gap. Around the Na vacancy (−), its 4 nearest O (at first 2.31 Å away) move about 0.15 Å outwards.", "The O vacancy (2+), the O vacancy (+), O on Na (+), O on Pd (2+), O on Pd (+), Na on O (3+), Na on O (2+), Pd on O (2+) and Pd on O (+) are left out, since each doesn't hold that charge here, and takes electrons from the valence band or from distant atoms. O on Pd (4−), Na on O (3−), Na on O (2−), Pd on O (2−) and Pd on O (−) are left out, since each doesn't hold that charge here, and gives electrons to the conduction band or to distant atoms. Whether a defect holds a charge was tested only in PBEsol or r²SCAN, so a state that is left out might be held with the Fermi level between r²SCAN's band edge and HSE06's. The p-type limit lies beyond r²SCAN's own band edge, so such a state could pin the Fermi level sooner. Far inside a band, a charge state that wasn't calculated can form first. So may one that the defect doesn't hold at the band's edge. Such a limit can therefore be too hopeful, by up to about 1 eV."]}, "run_times": {"this_property": ["Our DFT code, r²SCAN single point (5 atoms, 135 k-points): 7 s on 4 vCPUs (Intel Xeon).", "Our DFT code, HSE06 single point with band energies (5 atoms, 135 k-points, bands at 7 k-points): 34 s on 16 vCPUs (Intel Xeon).", "Our DFT code, r²SCAN single point with band energies (5 atoms, 384 k-points, bands at 4 k-points): 8 s on 4 vCPUs (Intel Xeon).", "Our DFT code, r²SCAN DFPT Γ-point phonons, permittivity and Born charges with their ground state (5 atoms, 240 k-points, further k-points of its own for the field's response): 12 s on 16 vCPUs (Intel Xeon).", "pydefect, finite-size charge corrections, 71 runs: 1 to 3 s each on 4 vCPUs (AMD EPYC), summing to 2.6 min.", "Its runs, timed or not, include those on the perfect crystal, and any on an element, but not those behind its hull of competing phases."]}}